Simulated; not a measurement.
{"formula": "CdZnSe2", "space_group": "P-4m2", "property": "point defect", "of": {"defect": "F on Se's site"}, "method": {"name": "r²SCAN+rVV10 supercell at one k-point, searched from several starting structures in PBEsol, corrected for its size, and set against HSE06's band edges", "program": "VASP 6.6.1, with our DFT code for the band edges and the permittivity, and pydefect 0.10.1 for the correction", "known_error": "Twenty donors' levels were 0.15 eV from measured ones on average, but the seven deeper than 0.1 eV were 0.4 off and the worst 1.4; formation energies were 0.5 eV off for Schottky and Frenkel pairs, nearly all in halides, and a like calculation of neutral oxygen vacancies was 0.8 eV off."}, "notes": ["Charges from +1 to −1 were calculated, in a supercell of 48 atoms whose images lie 11.0 Å apart. There, at one mean-value k-point, away from Γ, VASP relaxed nine defect structures with PBEsol, and then, with r²SCAN+rVV10, the best at each charge that the defect held. A relaxation stops, often at its first step in the second functional, once it is predicted to gain under 4 meV more in the first or 8 meV in the second, and that gain is counted. One that runs out of steps may have up to 50 meV left. The size correction (after Kumagai and Oba) uses a static permittivity of 9.6 to 9.8 by axis.", "F₂ is taken as no richer than at 1000 K and 1 bar, and all else is at 0 K.", "Only the nearest neighbours are listed, so longer bonds may be left out.", "The remaining notes are on the crystal's structure and ground state.", "The gap in r²SCAN+rVV10 is typically 20 to 30% too narrow, by our tests."], "structure": {"cell": {"a": 4.125, "c": 5.939}, "sites": [["Cd", "1a", 0, 0, 0], ["Zn", "1c", 0.5, 0.5, 0.5], ["Se", "2g", 0, 0.5, 0.2739]], "relaxed_in": "r²SCAN+rVV10", "starting_structure": "a calculated one from the Materials Project"}, "values": {"host_band_gap_eV": 1.84, "stable_charges": [1, -1], "transition_levels": [{"charges": "+1/-1", "above_valence_band_eV": 1.39, "below_conduction_band_eV": 0.46}], "formation_energy_with_fermi_level_at_valence_band_top_eV": {"+1": 0.16, "0": 1.71, "-1": 2.93}, "formation_energy_with_fermi_level_in_mid_gap_eV": 1.08, "growth_for_these_energies": {"favours_the_defect": "most", "chemical_potentials_from_elements_at_0_K_eV": {"F": -3.83, "Se": -1.45}, "in_equilibrium_with": ["the phases into which the crystal would decompose, in its place", "elemental Cd", "solid ZnF₂ from the Materials Project"]}, "capture_of_a_carrier": {"charge_before": -1, "captures": "hole", "zero_phonon_line_eV": 1.23, "relaxation_energy_eV": 0.53, "mean_phonon_energy_meV": 18, "huang_rhys_factor": 28.5, "classical_barrier_to_nonradiative_capture_eV": 0.23, "emission_peak_if_radiative_eV": 0.7, "emission_width_at_300_K_eV": 0.4}}, "ground_state": {"method": "r²SCAN+rVV10", "program": "our DFT code", "energy_above_hull_meV_per_atom": 14, "magnetic_order": "none"}, "notes_on_the_results": {"notes": ["Aligned by the mean electrostatic potential, HSE06's valence-band top lies 0.29 eV below r²SCAN+rVV10's, and its conduction-band bottom 0.25 eV above r²SCAN+rVV10's, whose gap is 1.29 eV with the supercell's settings. Unless it is said below, a deep level stays put while those edges move, so its depth changes by that edge's shift.", "The level (+1/−1) takes more than one electron at once (negative U), and there the charge 0 lies 0.16 eV higher.", "At a charge of +1, it has 2 Zn at 2.03 Å, where Se had 2 Zn at 2.46 Å and 2 Cd at 2.63 Å (of which 2 Cd are now 3.39 to 3.49 Å away), and lies 0.6 Å off the site. At a charge of −1, it has 2 Zn at 2.01 Å, where Se had 2 Zn at 2.46 Å and 2 Cd at 2.63 Å (of which 2 Cd are now 3.00 Å away), and lies 1.2 Å off the site, and 2 Cd atoms have moved 0.7 Å towards the defect's site.", "These energies put the crystal 14 meV per atom above its competing phases of other formulas, which is within the functional's error, so it is taken as level with them, which narrows the chemical potentials' range or fixes them.", "At a charge of −1 the defect can capture a hole from the valence-band top, which frees 1.23 eV. The atoms then move, by 5.3 amu^½ Å in mass-weighted distance, and give 0.53 eV to phonons, so the emission peaks at 0.70 eV. Of that relaxation, 0.09 eV is the correction for the cell's size, mostly for the ions' polarisation beyond it. The motion and its forces are only those within the cell. By the forces that set off that motion, the phonons' mean energy is 18 meV, and so the Huang–Rhys factor is 29. That makes the band 0.23 eV wide at half its height in the cold, and 0.40 eV at 300 K. The two states' parabolas cross 0.23 eV up, which is the classical barrier to capture without light. Any error in HSE06's gap passes into these energies. This capture is at the level (0/−1), 1.23 eV above the valence-band top and 0.61 eV below the conduction-band bottom. That isn't among the levels above, since the state at a charge of 0 misses being stable by 0.16 eV where it comes nearest. In that state, with one unpaired electron and 41% of the atoms' spin on two Cd, it has 2 Zn at 2.10 Å and 2 Cd at 2.77 Å, where Se had 2 Zn at 2.46 Å and 2 Cd at 2.63 Å, and lies 0.7 Å off the site. Stiff modes rule the phonons' mean energy, so the Huang–Rhys factor is a lower bound. In our tests in GaN, this method's emission peaks were 0.15 to 0.9 eV too low.", "The remaining notes are on the crystal's structure and ground state.", "Another structure of this formula, one built by analogy in space group I-42d, lies 10 meV per atom below the crystal."]}, "run_times": {"this_property": ["Our DFT code, r²SCAN single point, 2 runs (4 atoms): 8 s (96 k-points) and 8 s (392 k-points) on 4 vCPUs (AMD EPYC).", "Our DFT code, r²SCAN single point with band energies, 3 runs (4 atoms): from 6 s (96 k-points, bands at 3 k-points) to 13 s (245 k-points, bands at 4 k-points) on 4 vCPUs, summing to 28 s.", "Our DFT code, HSE06 single point (4 atoms, 245 k-points): 20 s on 16 vCPUs (AMD EPYC).", "Our DFT code, r²SCAN DFPT Γ-point phonons, permittivity and Born charges with their ground state (4 atoms, 216 k-points, 1,000-point k-mesh for the density and further k-points of its own for the field's response): 3.3 min on 4 vCPUs (Intel Xeon).", "pydefect, finite-size charge corrections, 9 runs: 2 to 3 s each on 4 vCPUs (AMD EPYC), summing to 24 s.", "Its runs, timed or not, include those on the perfect crystal, and any on an element, but not those behind its hull of competing phases."]}}